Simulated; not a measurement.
{"formula": "Sr3CoTaO7", "space_group": "Fmm2", "property": "relaxed structure and formation energy", "method": {"name": "r²SCAN+U (U = 2.3 eV on Co)", "program": "dft", "known_error": "On oxides and halides with a U in our tests, it missed measured formation enthalpies by 0.03 eV per atom and volumes by 1% on average. Its competing phases and elements may have used any of our builds. Put on one zero, their energies agreed within 0.13 meV per atom in nine of ten, but about one magnetic run in fifty ended in another state."}, "notes": ["A learned potential took the relaxation's first steps, and DFT finished it. No distortion of lower symmetry was looked for, except any that an order of spins or orbitals brings, so the crystal may be unstable against one.", "The values with spin–orbit coupling rest on a further run, with no atom moved and the spins started along c. All the others leave it out.", "The hull is built from a list of measured and predicted phases of these elements, in the same method. Most of those were relaxed by a learned potential and then loosely by DFT, which in a few left the potential's cell as it was.", "The energies of the metals with a U, and of O₂, F₂ and Cl₂, each have a shift that is fitted to measured formation enthalpies.", "A label such as Sr1 counts that element's sites, in the structure's order.", "The formation energy is relative to fcc Sr (ferromagnetic in r²SCAN, unlike the real metal; the moments lower that metal by about 8 meV per Sr atom), Co's fitted energy, bcc Ta and O₂'s fitted energy.", "The relaxed crystal is itself among the listed phases, one from the Materials Project.", "Its gap is called direct or indirect in the zone of the magnetic cell, which is 4 times as large as the crystal's primitive cell and folds its bands.", "In our tests on oxides, the gap in r²SCAN with a U missed measured ones by 0.5 eV on average, and was about as often too wide as too narrow.", "r²SCAN+U can choose the wrong magnetic order, or give one to a crystal that really has none.", "With a U, an order of the d orbitals can distort a crystal far more than it really does."], "caution": "Some of these results are doubtful; see the notes after them.", "values": {"formation_energy_eV_per_atom": -2.876, "energy_above_hull_meV_per_atom": 40, "band_gap_eV": 1.0, "gap_is_direct": false, "least_direct_gap_eV": 1.29, "density_g_per_cm3": 6.27, "volume_Å3_per_atom": 13.58, "magnetic_order": "antiferromagnetic", "kind_of_order_is_decided_in_this_method": false, "net_moment_μB_per_formula_unit": 0.0, "formation_energy_with_spin_orbit_eV_per_atom": -2.875, "band_gap_with_spin_orbit_eV": 0.98, "dimensions_of_bonding": 3, "is_polar": true, "nearest_neighbours_Å": {"Ta–O": 1.9, "Co–O": 1.97, "Sr–O": 2.33}, "neighbours": {"Sr1": "9 O at 2.63 to 2.81 Å", "Sr2": "12 O (8 at 2.56 to 2.84 and 4 at 3.20 Å) [SrO₁₂ cuboctahedron]", "Sr3": "9 O (1 at 2.33 and 8 at 2.74 to 2.79 Å)", "Co": "6 O (4 at 1.97, 1 at 1.98 and 1 at 2.35 Å) [CoO₆ octahedron, uneven bonds, angles 85 to 95°]", "Ta": "6 O (1 at 1.90, 4 at 1.97 and 1 at 2.05 Å) [TaO₆ octahedron]", "O1": "1 Co at 1.98 Å and 5 Sr (1 at 2.33, 2 at 2.78 and 2 at 2.81 Å)", "O2": "1 Ta at 1.90 Å, 1 Co at 2.35 Å (Ta–O–Co 180°) and 4 Sr (2 at 2.81 and 2 at 2.84 Å)", "O3": "1 Ta at 2.05 Å and 5 Sr (1 at 2.63, 2 at 2.76 and 2 at 2.79 Å)", "O4": "2 Co at 1.97 Å (170° apart) and 4 Sr (2 at 2.56 and 2 at 2.67 Å)", "O5": "2 Ta at 1.97 Å (174° apart) and 4 Sr (2 at 2.74 and 2 at 3.20 Å)"}, "shortest_distances_of_other_pairs_Å": {"Sr–Co": 3.21, "Sr–Ta": 3.42, "Sr–Sr": 3.45, "Co–Co": 3.93, "Ta–Ta": 3.93}, "lowest_mixture_of_other_formulas": [{"formula": "Sr4CoTaO8", "space_group": "Cmmm", "share_of_atoms": 0.583, "formation_energy_eV_per_atom": -2.949, "structure_is_by_analogy": true}, {"formula": "Sr2CoTaO6", "space_group": "Fm-3m", "share_of_atoms": 0.417, "formation_energy_eV_per_atom": -2.87, "structure_is_from": "the Materials Project"}], "energy_above_that_mixture_meV_per_atom": 40}, "structure": {"cell": {"a": 5.523, "b": 5.582, "c": 21.136}, "sites": [["Sr", "4a", 0, 0, 0], ["Sr", "4a", 0, 0, 0.1634], ["Sr", "4a", 0, 0, 0.3737], ["Co", "4a", 0, 0, 0.5776], ["Ta", "4a", 0, 0, 0.7785], ["O", "4a", 0, 0, 0.4838], ["O", "4a", 0, 0, 0.6886], ["O", "4a", 0, 0, 0.8755], ["O", "8b", 0.25, 0.25, 0.0853], ["O", "8b", 0.25, 0.25, 0.2831]], "relaxed_in": "r²SCAN+U (U = 2.3 eV on Co)", "before_relaxation": {"source": "a calculated one from the Materials Project", "space_group": "P4mm", "cell": {"a": 3.953, "c": 21.395}, "sites": [["Sr", "1a", 0, 0, 0], ["Sr", "1a", 0, 0, 0.1603], ["Sr", "1a", 0, 0, 0.3711], ["Sr", "1b", 0.5, 0.5, 0.4973], ["Sr", "1b", 0.5, 0.5, 0.6624], ["Sr", "1b", 0.5, 0.5, 0.8742], ["Co", "1a", 0, 0, 0.5745], ["Co", "1b", 0.5, 0.5, 0.077], ["Ta", "1a", 0, 0, 0.7788], ["Ta", "1b", 0.5, 0.5, 0.2762], ["O", "1a", 0, 0, 0.481], ["O", "1a", 0, 0, 0.6888], ["O", "1a", 0, 0, 0.8755], ["O", "1b", 0.5, 0.5, 0.1866], ["O", "1b", 0.5, 0.5, 0.3735], ["O", "1b", 0.5, 0.5, 0.9835], ["O", "2c", 0.5, 0, 0.0836], ["O", "2c", 0.5, 0, 0.2812], ["O", "2c", 0.5, 0, 0.5834], ["O", "2c", 0.5, 0, 0.7831]]}}, "notes_on_the_results": {"notes": ["The crystal's structure is within 0.1 Å of space group I4mm.", "The crystal's relaxation began in space group P4mm with 24 atoms in the primitive cell, and didn't keep that symmetry.", "Through its 9 O, Sr1 shares faces with 5 Sr and 4 Co, edges with 4 Sr, and corners with 8 Sr and 1 Ta. Through its 12 O, Sr2 shares faces with 6 Sr, 4 Co and 4 Ta, and corners with 12 Sr. Through its 9 O, Sr3 shares faces with 5 Sr and 4 Ta, edges with 4 Sr, and corners with 8 Sr and 1 Co. Through its 6 O, Co shares faces with 8 Sr, and corners with 1 Sr, 4 Co (Co–O–Co 170°) and 1 Ta. Through its 6 O, Ta shares faces with 8 Sr, and corners with 1 Sr, 1 Co and 4 Ta (Ta–O–Ta 174°).", "Another structure of this formula, one from the Materials Project in space group Aea2, lies 14 meV per atom below the crystal. That structure has a formation energy of −2.890 eV per atom and 13.5 Å³ per atom, and is listed with 24 atoms in its primitive cell. On its own mesh of k-points, that structure's gap is 1.5 eV in r²SCAN+U (a full calculation may find another magnetic order, and a gap that differs by about 1 eV).", "Occupations of the d shells' natural orbitals, out of 1 for each spin, with U = 2.3 eV on Co: Co, majority 1.00 × 3, 0.99, 0.98 and minority 1.00, 0.40, 0.30, 0.16, 0.12.", "The electrons with a U may settle in several states, and this is the lowest that a search found in this cell. The orbitals with a U have less symmetry than the starting structure, and the atoms were free to follow."]}, "run_times": {"relaxation_and_ground_state": ["The learned potential PET-OMat, first guess at the structure, which DFT may not use (24 atoms): 22 s on 4 vCPUs (Intel Xeon).", "r²SCAN+U single point, 18 runs (24 atoms, 32 k-points, spin-polarised): 31 s to 7.0 min each on 4 vCPUs, summing to 29 min.", "r²SCAN+U single point, 26 runs (light settings): from 11 s (48 atoms, 24 k-points, spin-polarised) to 12 min (48 atoms, 48 k-points, spin-polarised) on 16 vCPUs, summing to 64 min.", "r²SCAN+U search for the lowest filling of the orbitals, 6 runs (spin-polarised, light settings): from 11 min (24 atoms, 16 k-points) to 21 min (24 atoms, 15 k-points) on 4 vCPUs, summing to 89 min.", "r²SCAN+U relaxation, 13 runs: from 52 s (24 atoms, 128 k-points, spin-polarised, 2 steps) to 15 min (48 atoms, 160 k-points, spin-polarised, 12 steps) on 16 vCPUs, summing to 55 min.", "r²SCAN+U single point (96 atoms, 24 k-points, spin-polarised, light settings): 26 min on 16 vCPUs (AMD EPYC).", "r²SCAN+U single point, 2 runs (spin-polarised): 64 min (48 atoms, 160 k-points) and 93 min (96 atoms, 24 k-points, light settings) on 32 vCPUs (Intel Xeon).", "r²SCAN+U single point (24 atoms, 32 k-points, spin-polarised): 2.0 min on 4 vCPUs (Intel Xeon).", "r²SCAN+U single point, with its SCF unconverged (96 atoms, 24 k-points, spin-polarised, light settings): 42 min on 16 vCPUs (Intel Xeon).", "r²SCAN+U relaxation, 2 runs (48 atoms, spin-polarised): 1.7 h (64 k-points, 15 steps) and 1.9 h (160 k-points, 4 steps) on 32 vCPUs.", "r²SCAN+U single point with band energies, 3 runs (48 atoms, spin-polarised): from 33 s (24 k-points, bands at 10 k-points) to 2.0 min (77 k-points, bands at 52 k-points) on 16 vCPUs (AMD EPYC), summing to 3.8 min.", "r²SCAN+U+SOC single point with band energies (48 atoms, 24 k-points, bands at 10 k-points): 1.7 min on 16 vCPUs (Intel Xeon).", "Together these used 258 vCPU-hours."]}}